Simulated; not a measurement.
{"formula": "V5Ge3", "space_group": "I4/mcm", "property": "relaxed structure and ground state", "method": {"name": "PBEsol", "program": "VASP 6.6.1", "in_general": "The crystal is relaxed with density functional theory in VASP, a plane-wave PAW code, using PBEsol, a GGA functional, with spin. DFT starts from a learned potential's guess (PET-MAD or PET-OMat) where that lies near the starting structure, and from the starting structure too where the guess goes far. A few collinear magnetic orders are tried wherever a moment survives, and the relaxation keeps the starting symmetry unless such an order lowers it. All this is at 0 K, for perfectly ordered crystals, without zero-point energy, spin–orbit coupling, a Hubbard U or long-range dispersion forces. VASP gives the energies, forces and stresses, and our own optimiser moves the atoms and the cell, with the stress corrected for the finite cutoff."}, "values": {"volume_Å3_per_atom": 13.4, "density_g_per_cm3": 7.32, "formation_energy_eV_per_atom": -0.433, "band_gap_eV": 0.0, "magnetic_order": "none"}, "structure": {"cell": {"a": 9.47, "c": 4.781}, "sites": [["V", "4b", 0, 0.5, 0.25], ["V", "16k", 0.0757, 0.2287, 0], ["Ge", "4a", 0, 0, 0.25], ["Ge", "8h", 0.1659, 0.6659, 0]], "relaxed_in": "PBEsol", "starting_structure": "a calculated one from the Materials Project", "before_relaxation": {"space_group": "I4/mcm", "cell": {"a": 9.576, "c": 4.853}, "sites": [["V", "4b", 0, 0.5, 0.25], ["V", "16k", 0.0749, 0.2286, 0], ["Ge", "4a", 0, 0, 0.25], ["Ge", "8h", 0.1664, 0.6664, 0]]}}, "notes_on_the_results": {"notes": ["Relaxed V₅Ge₃: space group I4/mcm, 16 atoms in the primitive cell, 13.40 Å³ per atom, 7.32 g/cm³", "Neighbours: V1 has 10 V (2 at 2.39 and 8 at 2.92 Å) and 4 Ge at 2.52 Å. V2 has 6 Ge at 2.50 to 2.73 Å and 9 V at 2.62 to 3.23 Å. Ge1 has 2 Ge at 2.39 Å and 8 V at 2.58 Å. Ge2 has 10 V (2 at 2.50, 4 at 2.52 and 4 at 2.73 Å).", "Formation energy: −0.433 eV per atom, from bcc V (space group Im-3m) and Ge (space group Fd-3m).", "Magnetism: no moments. No lower state came from starting with parallel or opposed spins.", "Band gap (PBEsol): none, so it is a metal. The density of states at the Fermi level, averaged over about 0.1 eV, is 0.59 per eV per atom."]}, "run_times": {"this_calculation": ["VASP, PBEsol single point, 9 runs: from 51 s (16 atoms, 24 k-points, spin-polarised, light settings) to 18 min (32 atoms, 80 k-points, spin-polarised, light settings) on 32 vCPUs, summing to 35 min.", "The learned potential PET-OMat, finite-difference Hessian to precondition DFT's relaxation (16 atoms): 11 s on 4 vCPUs (Intel Xeon).", "VASP, PBEsol relaxation (16 atoms, 96 k-points, 4 steps): 3.3 min on 32 vCPUs (AMD EPYC).", "VASP, PBEsol single point with band energies (16 atoms, 256 k-points, bands at 82 k-points): 6.9 min on 32 vCPUs (Intel Xeon).", "Together these used 24 vCPU-hours."]}}